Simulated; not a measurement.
{"subject": "Segregation of S to the coincidence interface of Ir(111) with bcc Ta(110)", "series": ["Guests at the coincidence interface of Ir(111) with bcc Ta(110), in which the guest changes", "S at the interfaces of Ir (fcc), in which the other material or the faces that meet changes"], "method": "Plane-wave PAW r²SCAN, at a cutoff of 570 eV, with no spin–orbit coupling, zero-point energy or entropy. The periodic cell has 112 sites and one guest for every 0.77 nm² of the interface, 8.2 Å from its images. Its size is fixed, and its second interface, whose atoms are held, is 13.4 Å away across the Ir. The learned potential PET-MAD proposed forms at the interface from 72 starts. r²SCAN relaxed 7 of those forms, mostly the likeliest to be lowest. The perfect crystal, in a cell of 108 sites, was searched likewise. The starts had the guest both on sites and in holes, and an atom that it replaces goes to the perfect crystal. A guest beside a vacancy wasn't tried, and a large one may lie lower there. Nor was it tried on the sites of the Ta or inside that, where it may lie lower. Relaxations ran to 0.015 eV/Å, looser than the program's default, on 5 k-points with a Gaussian smearing of 0.25 eV. Each energy is a single point on 33 k-points, at a smearing of 0.15 eV, with a search for lower electronic states, extrapolated to no smearing. In those the program solves a few k-points and interpolates to the rest, which isn't its default, and the search's trials take a coarser mesh. The other cells' meshes are about as dense. The other methods are such single points on r²SCAN's lowest structures, scaled to their own volume of Ir: PBEsol (330 eV, lengths × 0.9959) and RPBE (330 eV, lengths × 1.011). Neighbours are an element's atoms up to 1.25 times as far as its nearest. A segregation energy is a form's energy less that of the guest's lowest form in the perfect crystal, so a negative one means that the interface binds it. Whether the guest would dissolve or precipitate isn't tested.", "known_errors": "In our tests on 6 cases at interfaces, twice the area moved the lowest segregation energy by 0.04 eV on average (8% of the mean size, and at most 0.11 eV), and the change in the work of separation by 0.07 eV on average (8% of the mean size, and at most 0.18 eV). Harder searches on other potentials found a form over 0.05 eV lower, in the bulk or at the interface, in none of 20 random cases, and on the faces in 4 of 20. None of those tests had a compound wire or SiO2. ", "lab_check": "Too few measurements could be compared to pass or fail our segregation energies at interfaces. Against the only one, a loosely measured enthalpy at Al's interface with Al₂O₃, r²SCAN bound the guest too weakly, by 57% of the measured size.", "clean_interface": {"method": "r²SCAN", "surface_cells_of_wire_and_partner": [6, 5], "angle_between_their_shortest_lattice_vectors_deg": 19.5, "wire_strain_percent": 0, "partner_principal_strains_percent": [0.8, -1.3], "wire_thickness_A": 13.4, "partner_thickness_A": 9.3, "wire_atoms_in_a_full_layer": 12, "wire_atoms_added_at_the_interface": 0, "wires_outer_layers": [{"atoms": 12, "spacing_from_the_partners_first_layer_A": 2.3}], "pairs_across_the_interface": {"Ir-Ta": {"shortest_A": 2.51, "within_3.73_A": {"pairs_per_nm2": 52.1, "mean_A": 3.0}}}, "work_of_separation_J_m2": 5.7, "work_of_parting_one_layer_within_the_wire_J_m2": 3.67, "found_by": "learned potentials' searches over translations and the number of the wire's atoms, with the lowest forms relaxed in r²SCAN. The orientation and termination were chosen, and the interface was kept sharp."}, "in_the_perfect_crystal": [{"form": "in place of Ir", "r²SCAN": {"site_without_the_guest": {"neighbours": "12 Ir at a mean 2.72 Å", "Voronoi_volume_A3": 14.2}, "guest_off_that_site_A": 0.62, "guest_to_neighbours_A": {"Ir": [2.34, 2.34, 2.34, 2.35, 2.83, 2.83, 2.83, 2.83]}, "guest_Voronoi_volume_A3": 14.2, "largest_move_of_the_host_A": 0.05, "guest_Bader_charge_e": -0.19}}], "at_the_interface": [{"form": "interstitial, 1.4 Å from the plane, towards the Ta", "such_places_per_nm2": 2.6, "r²SCAN": {"nearest_site_of_the_clean_cell_A": 1.69, "guest_to_neighbours_A": {"Ta": [2.22, 2.23, 2.29, 2.34, 2.34], "Ir": [3.01, 3.07, 3.47, 3.54]}, "guest_Voronoi_volume_A3": 13.3, "largest_move_of_the_host_A": 0.57, "guest_Bader_charge_e": -1.45, "segregation_energy_eV": -1.58}}, {"form": "in place of Ir, 0.9 Å from the plane", "such_places_per_nm2": 2.6, "r²SCAN": {"site_without_the_guest": {"neighbours": "1 Ta at a mean 2.51 Å and 9 Ir at a mean 2.71 Å", "Voronoi_volume_A3": 14.9}, "guest_off_that_site_A": 0.74, "guest_to_neighbours_A": {"Ir": [2.24, 2.33, 2.5, 2.62], "Ta": [2.41, 2.68]}, "guest_Voronoi_volume_A3": 14.6, "largest_move_of_the_host_A": 0.29, "guest_Bader_charge_e": -0.58, "segregation_energy_eV": -1.38}}, {"form": "interstitial, 1.3 Å from the plane, towards the Ta", "such_places_per_nm2": 2.6, "r²SCAN": {"nearest_site_of_the_clean_cell_A": 1.64, "guest_to_neighbours_A": {"Ta": [2.2, 2.23, 2.34, 2.35, 2.35], "Ir": [2.72, 3.24, 3.26]}, "guest_Voronoi_volume_A3": 13.0, "largest_move_of_the_host_A": 0.59, "guest_Bader_charge_e": -1.43, "segregation_energy_eV": -1.34}}, {"form": "interstitial, 1.1 Å from the plane, towards the Ta", "such_places_per_nm2": 2.6, "r²SCAN": {"nearest_site_of_the_clean_cell_A": 1.63, "guest_to_neighbours_A": {"Ta": [2.22, 2.24, 2.32, 2.35, 2.45], "Ir": [2.45]}, "guest_Voronoi_volume_A3": 12.6, "largest_move_of_the_host_A": 0.62, "guest_Bader_charge_e": -1.38, "segregation_energy_eV": -1.3}}, {"form": "in place of Ir, 0.5 Å from the plane", "such_places_per_nm2": 2.6, "r²SCAN": {"site_without_the_guest": {"neighbours": "3 Ta at a mean 2.92 Å and 9 Ir at a mean 2.74 Å", "Voronoi_volume_A3": 15.0}, "guest_off_that_site_A": 0.94, "guest_to_neighbours_A": {"Ir": [2.23, 2.26], "Ta": [2.35, 2.45, 2.76]}, "guest_Voronoi_volume_A3": 14.9, "largest_move_of_the_host_A": 0.21, "guest_Bader_charge_e": -0.77, "segregation_energy_eV": -1.18}}, {"form": "in place of Ir, 0.5 Å from the plane (the roomiest site)", "such_places_per_nm2": 2.6, "r²SCAN": {"site_without_the_guest": {"neighbours": "1 Ta at a mean 2.51 Å and 9 Ir at a mean 2.75 Å", "Voronoi_volume_A3": 15.2}, "guest_off_that_site_A": 0.9, "guest_to_neighbours_A": {"Ir": [2.23, 2.26], "Ta": [2.32, 2.48, 2.87]}, "guest_Voronoi_volume_A3": 14.7, "largest_move_of_the_host_A": 0.16, "guest_Bader_charge_e": -0.75, "segregation_energy_eV": -1.16}}, {"form": "in place of Ir, 3.4 Å from the plane (the tightest site)", "such_places_per_nm2": 2.6, "r²SCAN": {"site_without_the_guest": {"neighbours": "12 Ir at a mean 2.72 Å", "Voronoi_volume_A3": 14.2}, "guest_off_that_site_A": 0.59, "guest_to_neighbours_A": {"Ir": [2.25, 2.31, 2.32, 2.71]}, "guest_Voronoi_volume_A3": 14.5, "largest_move_of_the_host_A": 0.23, "guest_Bader_charge_e": -0.21, "segregation_energy_eV": -0.6}}], "lowest_form": {"segregation_energy_eV": {"r²SCAN": -1.58, "PBEsol": -1.54, "RPBE": -1.38}, "agreement": "The methods agree on the sign. In r²SCAN, PBEsol and RPBE the interface binds the guest. They span 0.20 eV, or 13% of the largest."}, "cohesion": {"method": "The cell is parted between its two materials by 13 Å of vacuum, with a dipole correction, and relaxed. The change in the work of separation is the guest's energy on the faces less that in its lowest form at the interface (Rice and Wang's measure), so a positive one strengthens it and a negative one embrittles it. This is ideal brittle parting, with no plasticity, and it matters only as far as the guest gathers there. r²SCAN relaxed 3 of the potential's forms on the faces. The two materials stay joined at the cell's second interface.", "lab_check": "This sort missed its lab check, of the sign of a guest's effect on adhesion. With the guest in the lowest form that counted on either face, r²SCAN (in some cases r²SCAN+rVV10) had the right sign in 12 of 13 cases where it lowers a measured adhesion, and in 6 of 11 where it raises one (3 of 11 before we found values on oxides' faces unsound, and stopped counting them). With the guest kept on the wire's face those were 9 of 13 and 9 of 11. Most of the measurements are loose, and a bare face can be far more reactive than a real one.", "doubts": ["Some of these results are doubtful; see the notes after them."], "with_the_guest_on_the_face_of_the_wire": {"form": "added, 1.7 Å beyond the outermost plane of the face of Ir", "r²SCAN": {"guest_to_neighbours_A": {"Ir": [2.29, 2.29, 2.29]}, "largest_move_of_the_host_A": 0.1, "guest_Bader_charge_e": -0.25, "change_in_work_function_eV": -0.15, "segregation_energy_eV": -5.02}, "change_in_work_of_separation_eV_per_guest": {"r²SCAN": -3.44, "PBEsol": -3.26, "RPBE": -3.29}, "at_this_coverage": {"r²SCAN": {"J_m2": -0.72, "percent_of_the_clean_work": -12.6}}, "agreement": "The methods agree on the sign. In r²SCAN, PBEsol and RPBE it lowers the work of this parting, which isn't the easiest. They span 0.18 eV, or 5% of the largest."}, "with_the_guest_on_the_face_of_the_other_material": {"form": "added, 1.7 Å beyond the outermost plane of the face of Ta", "r²SCAN": {"guest_to_neighbours_A": {"Ta": [2.42, 2.42, 2.81, 2.82]}, "largest_move_of_the_host_A": 0.13, "guest_Bader_charge_e": -1.1, "change_in_work_function_eV": 0.03, "segregation_energy_eV": -6.26}, "change_in_work_of_separation_eV_per_guest": {"r²SCAN": -4.67, "PBEsol": -4.27, "RPBE": -4.45}, "at_this_coverage": {"r²SCAN": {"J_m2": -0.97, "percent_of_the_clean_work": -17.1}}, "agreement": "The methods agree on the sign. In r²SCAN, PBEsol and RPBE it lowers the work of separation of the interface. They span 0.40 eV, or 9% of the largest."}, "notes_on_the_results": {"doubts": ["The clean Ir parts more easily within itself, so this isn't where the joint would break, and its own atoms may also gain by staying on the other face."]}}, "structure": {"about": "The lowest form at the interface, relaxed in r²SCAN, in Å, from the guest outwards. The interface is normal to z.", "cell": [[-4.078, 7.063, 0.0], [-6.797, -7.063, 0.0], [-0.947, -0.616, 22.764]], "atoms": "S 0.00 0.00 0.00; Ta -2.00 0.88 -0.40; Ta 2.00 -0.92 -0.39; Ta -0.01 -0.03 2.29; Ta 1.09 2.05 -0.29; Ta -1.02 -2.09 -0.31; Ir -1.25 0.03 -2.74; Ir 1.44 0.10 -2.72; Ir 0.16 -2.32 -2.58; Ir 0.03 2.44 -2.56; Ta 2.48 1.37 2.14; Ta -0.55 2.79 2.12; Ta -2.50 -1.42 2.13; Ta 0.54 -2.84 2.13; Ta -3.05 1.42 2.16; Ta 3.04 -1.48 2.16; Ta -2.03 3.51 -0.26; Ta 4.04 0.82 -0.23; Ta -4.06 -0.83 -0.24; Ir -2.63 -2.25 -2.53; Ir 2.77 2.35 -2.52; Ir -2.66 2.41 -2.60; Ir 2.83 -2.29 -2.59; Ir -3.97 0.15 -2.58; Ta -1.57 0.69 4.47; Ta 1.52 -0.76 4.49; Ta 0.42 4.86 -0.25; Ta -3.38 -3.52 -0.25; Ir 4.16 -0.02 -2.60; Ta -0.41 -4.91 -0.21; Ir 0.07 0.89 -4.87; Ta 0.92 2.08 4.42; Ta -0.98 -2.13 4.44; Ta 1.90 4.20 2.13; Ta -1.92 -4.23 2.14; Ir -1.24 -1.54 -4.86; Ir 1.46 -1.50 -4.86; Ir -1.37 -4.62 -2.54; Ir 1.53 4.74 -2.55; Ir -2.62 0.85 -4.88; Ir 2.84 0.83 -4.84; Ta -5.45 -0.02 2.14; Ta 3.91 0.67 4.42; Ir 1.45 3.20 -4.81; Ir -1.30 3.22 -4.86; Ta -3.95 -0.74 4.43; Ta -2.05 3.50 4.46; Ir 0.07 -3.87 -4.83; Ir -3.97 -1.48 -4.82; Ta 0.40 4.91 4.44; Ta -3.42 -3.56 4.45; Ta -0.45 -4.96 4.43; Ir -2.65 -3.83 -4.83; Ta -0.06 -0.05 6.77; Ir 0.10 -0.71 -7.05; Ta 2.32 1.43 6.73; Ta -0.54 2.70 6.77; Ta 0.52 -2.78 6.76; Ta -2.43 -1.48 6.78; Ir 0.13 5.53 -4.85; Ir -1.27 1.65 -7.06; Ir 1.47 1.64 -7.04; Ir -2.62 -0.72 -7.05; Ta -3.12 1.43 6.73; Ta 3.01 -1.48 6.78; Ir 2.83 -0.72 -7.05; Ir -1.27 -3.08 -7.05; Ir 1.44 -3.07 -7.05; Ir -1.28 -6.20 -4.81; Ir 0.10 3.98 -7.04; Ta 1.88 4.28 6.76; Ta -1.90 -4.36 6.77; Ir 4.17 1.64 -7.03; Ir 2.80 4.00 -7.03; Ta -5.49 -0.05 6.77; Ir 0.09 -5.42 -7.04; Ir 0.57 1.08 9.05; Ir -0.82 -1.36 9.04; Ir -2.10 1.00 9.00; Ir 1.82 -1.30 9.05; Ir -1.26 0.08 -9.25; Ir 1.47 0.07 -9.25; Ir 0.09 -2.28 -9.25; Ir 0.10 2.42 -9.25; Ir 1.46 6.35 -7.04; Ir 3.33 1.00 9.00; Ir -0.88 3.45 9.14; Ir -3.62 -1.30 9.05; Ir 0.51 -3.76 9.09; Ir 1.87 3.30 9.09; Ir -2.62 -2.29 -9.25; Ir -2.63 2.42 -9.26; Ir 2.82 -2.29 -9.25; Ir 2.82 2.43 -9.25; Ir -3.97 0.07 -9.25; Ir -2.24 -3.61 9.14; Ir 4.19 0.09 -9.24; Ir -1.26 -4.64 -9.26; Ir 1.46 4.78 -9.25; Ir 0.54 5.70 9.04; Ir -0.79 -5.99 9.05; Ir -0.81 0.22 11.31; Ir 1.89 0.25 11.29; Ir 0.51 -2.13 11.31; Ir 0.49 2.62 11.33; Ir -2.22 -2.08 11.33; Ir -2.19 2.58 11.31; Ir -3.55 0.25 11.28; Ir 3.21 -2.08 11.33; Ir 3.24 2.58 11.31; Ir -0.87 -4.45 11.32; Ir 4.62 0.22 11.31; Ir 1.87 4.93 11.31"}, "run_times": ["relaxations with the learned potential PET-MAD, which propose the guest's sites, 3 runs (108 to 112 atoms): 92 to 363 s each on 16 vCPUs (AMD EPYC).", "r²SCAN relaxation, 15 runs (108 to 113 atoms): 135 to 2,478 s each on 8 vCPUs (AMD EPYC, Intel Xeon).", "r²SCAN single point, with a search for lower electronic states, in the DFT code, 9 runs (108 to 113 atoms): 302 to 1,555 s each on 16 vCPUs (AMD EPYC, Intel Xeon).", "r²SCAN single point, with a search for lower electronic states, in the DFT code, 3 runs (108 to 113 atoms): 52 to 88 s each on one H100.", "PBEsol stresses of the perfect crystal, for its lattice, in the DFT code (1 atoms): 5 s on 16 vCPUs (AMD EPYC).", "PBEsol single point, with a search for lower electronic states, in the DFT code, 4 runs (108 to 113 atoms): 139 to 675 s each on 8 vCPUs (AMD EPYC).", "RPBE stresses of the perfect crystal, for its lattice, in the DFT code (1 atoms): 5 s on 16 vCPUs (AMD EPYC).", "RPBE single point, with a search for lower electronic states, in the DFT code, 4 runs (108 to 113 atoms): 145 to 1,242 s each on 8 vCPUs (AMD EPYC, Intel Xeon).", "r²SCAN relaxation (112 atoms): 18 s on one H200.", "r²SCAN relaxation, 4 runs (112 to 113 atoms): 20 to 26 s each on one H100.", "r²SCAN single point, with a search for lower electronic states, in the DFT code (112 atoms): 77 s on one H200.", "PBEsol single point, with a search for lower electronic states, in the DFT code, 2 runs (113 atoms): 30 to 33 s each on one H100.", "PBEsol single point, with a search for lower electronic states, in the DFT code (112 atoms): 934 s on 16 vCPUs (Intel Xeon).", "RPBE single point, with a search for lower electronic states, in the DFT code, 2 runs (113 atoms): 28 to 51 s each on one H100.", "RPBE single point, with a search for lower electronic states, in the DFT code (112 atoms): 722 s on 16 vCPUs (Intel Xeon 6975P-C)."]}